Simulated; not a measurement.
{"subject": "A step of wet etching: the In–O bond of InF₂(H₂O)–OIn(OH)₂(H₂O), attacked in water by H₂O₂, keeping its O–O bond, with 3 further water molecules", "context": "The cluster is a free molecule that stands for one site of In₂O₃, with no lattice to hold it. A metal starts with at most four neighbours here, fewer than it has in many solids, and so may react far more easily than its film. Its levels include its uptake of water, which is taken to be fast, so they aren't like for like with a nonmetal's. It can take up only the case's own few waters, which it shares with any second metal, so it may still have too few. The etchant is met in peroxide baths. Clusters and etchants are crossed systematically, so this needn't be a workable etch, and one step's rate isn't a film's etch rate.", "cluster_smiles": "[OH][In]([OH])(<-[OH2])[O:2][In:1](<-[OH2])([F])[F]", "etchant_smiles": "[OH:3]O", "numbered_atoms": "1 is the centre, 2 leaves it, and 3 or an atom like it attacks. Protons on N, O, S and halogens are free to move, so the names are of the starting forms.", "total_charge": 0, "method": {"search": "A learned potential (OrbMol-v2), with a correction for the solvent that we fitted to DFT, searched at random for the complexes, intermediates and saddles, with protons passing directly or by way of the other molecules. It kept only paths on which the named etchant breaks the named bond, though a water may bind the centre too, and which leave the cluster's other bonds whole. So an attack by another of the molecules, on another bond or on a capping group may be faster. It also left out structures with a further bridge to a metal, which can be much lower. Most of that search ran on a quicker network that we taught to copy the potential, which then refined the lowest. A second search tried more of the waters on each metal, and other ways of sharing them and their protons, at the minima and saddles of the likelier paths, and a third did so again at those that then seemed to decide the barrier. DFT converged those that seemed clearly lower, and ωB97M-V chose among them. B3LYP-D4 binds each of a metal's ligands about 10 kJ/mol more weakly than ωB97M-V. That, and its liking for H₃O⁺, were then allowed for in choosing those forms, the paths and the side wells. All structures are closed shells, so no path by way of radicals, or of the solid's own electrons and holes, was searched.", "structures_and_vibrations": "B3LYP-D4 in PySCF, in a C-PCM continuum of water with SMD's radii (but at least 2 Å for metals), then converged the lowest candidates, followed each saddle downhill to both its ends by relaxations in short steps, and gave the vibrations, by differences of its forces. Its basis is def2-SVP on H to F, and def2-TZVP on heavier atoms without the main groups' f functions, with diffuse functions on N, chalcogens and halogens. Every structure, vibration and energy here is from DFT or beyond. ", "energies": "Final energies are single points by PySCF, in the def2-TZVPD basis with density fitting, in SMD's continuum of water at 25 °C, with SMD18's radii for Br and I and at least 2 Å for each metal. Elements past Kr have def2's scalar-relativistic core potentials, and there is no other relativity, no spin–orbit coupling and no counterpoise correction. The second continuum is C-PCM, with 1.2 times the van der Waals radii (1.32 Å for H, and at least 2.4 Å for metals) and no surface tensions. The values in a vacuum are on the same structures. There most ions with two or more negative charges don't bind their last electrons, which only the basis holds in. CCSD(T) is a composite estimate of its basis limit in a vacuum, with ωB97M-V's solvation energy added: Hartree–Fock in quadruple zeta, MP2's correlation extrapolated from triple and quadruple zeta (both by PySCF), and Psi4's DLPNO-CCSD(T) less its local MP2 in triple zeta, with its normal cut-offs, but for a tight one on pairs and looser ones on triples. The bases are jun-cc-pV(n+d)Z for H, B to F and Al to Cl, cc-pwCVnZ for the d block, and aug-cc-pwCVnZ less its highest diffuse shell for the heavier p block, with core potentials from Cu on. The d block's outer cores and the heavier p block's d shells are correlated, and other cores are frozen. On 14 small reactions of ours, the local approximation was 0.014 eV (0.6% of their mean size) from canonical CCSD(T) on average, and at most 0.04 eV (3%), and bound every complex a little too weakly.", "charges_and_bond_orders": "Charges, Wiberg's bond orders (both in intrinsic atomic orbitals) and frontier levels are ωB97M-V's in SMD. Atoms are numbered by their lines in that point's own structure, and angles are in degrees.", "free_energies": "A free energy adds to each method's energy the zero-point and thermal terms of a rigid rotor and harmonic oscillator, with Grimme's free-rotor entropy for soft modes, at 1 mol/L. Each state is the lowest arrangement that was found for it, with no symmetry number or entropy of conformers, so values are for one bond. Changes of conformer and of hydrogen bonds, the moves of protons away from an intermediate's centre or within the reactants' and products' complexes, and a metal's uptake of water are all taken to be fast.", "barriers_and_rates": "The barrier is the largest rise in free energy along the path, from the separate reactants, their complex, or any intermediate that is reached before that rise's top. B3LYP-D4, with estimated thermal terms, judges which minima off the path are so reached. But where such a minimum seemed deep enough to raise the barrier, and its way in lay within about 30 kJ/mol of that top, ωB97M-V at 25 °C settles it for all methods. Every method's barrier is along the path that is lowest by ωB97M-V, which needn't be its own lowest. Rates are Eyring's, with no tunnelling or recrossing. The continuum is that of pure water at 25 °C at every temperature, which is a rough stand-in for a hot or concentrated bath, and its own entropy is counted in the energy. Bringing molecules together costs a gas's entropy here, so a barrier from the separate reactants probably grows too fast with temperature, by roughly 15 kJ/mol in 100 K, and these rates give no reliable activation energy."}, "known_errors": "These calculations missed their check against measurements, in every method. On 31 measured rates of molecules in water, ωB97M-V's barriers are 13 kJ/mol (17%) off on average, which is over a hundredfold in rate. It orders 49 of 53 clearly different pairs of molecules' rates rightly, but its differences are about as far off as the measured ones are large. Against 19 etch rates of Si, Ge and their compounds, each taken as one site's barrier, it's 27 kJ/mol (30%) off, and orders only 16 of 21 clear pairs rightly, so it doesn't predict selectivities. Its 22 activation energies are 30 kJ/mol (51%) too low on average. No molecule tested an oxidation, fluoride's attack on Si, or any bond of Si or Ge but Si–O, and nothing tested HfO₂, ZrO₂, a low-k film or any III–V compound but AlN. For metals, ωB97M-V's barriers are 15 kJ/mol (29%) too low on average for eight exchanges on dissolved Al and Ga. Against nine etch rates of metals' oxides they are 44 (54%) too low, and order only 8 of 14 clear pairs rightly. In our own tests, three new searches in place of the one, with an earlier and less thorough way of following them up, moved 102 barriers by 4 kJ/mol (6%) on average, 13 of them by over 10, and by at most 26. Converging and vibrating the structures again in a triple-zeta basis on every atom moved 21 smaller cases' barriers by 1.2 kJ/mol (1.4%) on average, and by at most 4. The forces leave out the grid's response. Adding it, on a finer grid, moved 34 structures' free energies by 0.3 kJ/mol on average (0.4% of a typical barrier), and by at most 3.", "separate_reactants": {"about": "The zero of every level is the cluster alone at 1 mol/L, and the etchant together with its waters at 1 mol/L, each in the continuum. The cluster's form has OH(In) and OH(In)(In) in place of the named form's O(In)(In) and OH₂(In), since none was found that is clearly lower by ωB97M-V. Its metal has taken up no more water there, so the other levels include any that it then binds.", "cluster": {"centre": "In6", "centre's_charge": 1.76, "centre's_neighbours": [{"atoms": "In6–O5", "group": "OH(In), which leaves", "length_ang": 2.104, "bond_order": 0.42, "charge": -0.9, "hydrogen_bonds_accepted": 0}, {"atoms": "In6–O7", "group": "OH", "length_ang": 2.055, "bond_order": 0.54, "charge": -0.9, "hydrogen_bonds_accepted": 1, "angle_from_the_leaving_atom": 103}, {"atoms": "In6–F8", "group": "F", "length_ang": 2.02, "bond_order": 0.5, "charge": -0.69, "hydrogen_bonds_accepted": 0, "angle_from_the_leaving_atom": 108}, {"atoms": "In6–F9", "group": "F", "length_ang": 2.02, "bond_order": 0.49, "charge": -0.69, "hydrogen_bonds_accepted": 0, "angle_from_the_leaving_atom": 108}], "highest_filled_eV": -10.895, "lowest_empty_eV": -0.275, "imaginary_modes_counted_as_real_per_cm": ["20i"]}, "etchant_with_its_waters": {"molecules": "H₂O₂ + 3 H₂O", "highest_filled_eV": -10.452}}, "mechanism": "binding first: the metal takes a new group, beside its waters or in place of one, and the bond breaks afterwards", "lowest_path_found": [{"point": "the reactants' complex", "molecules": "In₂H₁₂O₈F₂ + H₂O₂", "free_energy_at_25_C_kJ_per_mol": {"ωB97M-V": -70.3, "PBE0-D3(BJ)": -56.1, "r²SCAN-D4": -86.3, "LC-ωPBE-D3(BJ)": -59.3, "ωB97M-V in C-PCM": -92.5}, "energy_without_thermal_terms_by_ωB97M-V_kJ_per_mol": -150.5, "centre": "In6", "centre's_charge": 1.62, "centre's_neighbours": [{"atoms": "In6–O5", "group": "OH(In), which leaves", "length_ang": 2.186, "bond_order": 0.35, "charge": -0.9, "hydrogen_bonds_accepted": 0}, {"atoms": "In6–O7", "group": "OH", "length_ang": 2.117, "bond_order": 0.46, "charge": -0.93, "hydrogen_bonds_accepted": 1, "angle_from_the_leaving_atom": 85}, {"atoms": "In6–F8", "group": "F", "length_ang": 2.068, "bond_order": 0.44, "charge": -0.72, "hydrogen_bonds_accepted": 0, "angle_from_the_leaving_atom": 169}, {"atoms": "In6–F9", "group": "F", "length_ang": 2.114, "bond_order": 0.36, "charge": -0.67, "hydrogen_bonds_accepted": 1, "angle_from_the_leaving_atom": 86}, {"atoms": "In6–O12", "group": "OH₂", "length_ang": 2.307, "bond_order": 0.25, "charge": -0.71, "hydrogen_bonds_accepted": 0, "angle_from_the_leaving_atom": 84}, {"atoms": "In6–O13", "group": "OH₂", "length_ang": 2.265, "bond_order": 0.28, "charge": -0.74, "hydrogen_bonds_accepted": 0, "angle_from_the_leaving_atom": 99}]}, {"point": "saddle 1", "what": "Between the two ends of its descents, In6–O11 forms.", "unstable_mode_per_cm": "78i", "that_mode_mostly_changes": ["In6–O11"], "free_energy_at_25_C_kJ_per_mol": {"ωB97M-V": -45.9, "PBE0-D3(BJ)": -28.1, "r²SCAN-D4": -60.9, "LC-ωPBE-D3(BJ)": -33.9, "ωB97M-V in C-PCM": -72.1}, "energy_without_thermal_terms_by_ωB97M-V_kJ_per_mol": -120.0, "centre": "In6", "centre's_charge": 1.63, "centre's_neighbours": [{"atoms": "In6–O5", "group": "OH(In), which leaves", "length_ang": 2.153, "bond_order": 0.38, "charge": -0.9, "hydrogen_bonds_accepted": 0}, {"atoms": "In6–O7", "group": "OH", "length_ang": 2.104, "bond_order": 0.48, "charge": -0.93, "hydrogen_bonds_accepted": 1, "angle_from_the_leaving_atom": 89}, {"atoms": "In6–F8", "group": "F", "length_ang": 2.057, "bond_order": 0.45, "charge": -0.72, "hydrogen_bonds_accepted": 0, "angle_from_the_leaving_atom": 95}, {"atoms": "In6–F9", "group": "F", "length_ang": 2.073, "bond_order": 0.43, "charge": -0.73, "hydrogen_bonds_accepted": 0, "angle_from_the_leaving_atom": 166}, {"atoms": "In6–O11", "group": "OH(O)", "length_ang": 3.061, "bond_order": 0.07, "charge": -0.44, "hydrogen_bonds_accepted": 0, "angle_from_the_leaving_atom": 88}, {"atoms": "In6–O12", "group": "OH₂", "length_ang": 2.227, "bond_order": 0.3, "charge": -0.74, "hydrogen_bonds_accepted": 0, "angle_from_the_leaving_atom": 83}]}, {"point": "intermediate 1", "what": "an intermediate with the bond whole, and a new group other than water on the metal", "molecules": "In₂H₁₂O₉F₂ + H₂O", "free_energy_at_25_C_kJ_per_mol": {"ωB97M-V": -65.7, "PBE0-D3(BJ)": -52.5, "r²SCAN-D4": -83.1, "LC-ωPBE-D3(BJ)": -55.4, "ωB97M-V in C-PCM": -91.7}, "energy_without_thermal_terms_by_ωB97M-V_kJ_per_mol": -143.3, "centre": "In6", "centre's_charge": 1.61, "centre's_neighbours": [{"atoms": "In6–O5", "group": "OH(In), which leaves", "length_ang": 2.166, "bond_order": 0.37, "charge": -0.9, "hydrogen_bonds_accepted": 0}, {"atoms": "In6–O7", "group": "OH", "length_ang": 2.125, "bond_order": 0.42, "charge": -0.89, "hydrogen_bonds_accepted": 2, "angle_from_the_leaving_atom": 91}, {"atoms": "In6–F8", "group": "F", "length_ang": 2.087, "bond_order": 0.39, "charge": -0.67, "hydrogen_bonds_accepted": 1, "angle_from_the_leaving_atom": 91}, {"atoms": "In6–F9", "group": "F", "length_ang": 2.061, "bond_order": 0.45, "charge": -0.72, "hydrogen_bonds_accepted": 0, "angle_from_the_leaving_atom": 96}, {"atoms": "In6–O10", "group": "OH(O)", "length_ang": 2.36, "bond_order": 0.23, "charge": -0.42, "hydrogen_bonds_accepted": 0, "angle_from_the_leaving_atom": 96}, {"atoms": "In6–O14", "group": "OH₂", "length_ang": 2.306, "bond_order": 0.26, "charge": -0.71, "hydrogen_bonds_accepted": 0, "angle_from_the_leaving_atom": 177}]}, {"point": "saddle 2", "what": "Between the two ends of its descents, H18 moves from O10 to O4.", "unstable_mode_per_cm": "385i", "that_mode_mostly_changes": ["O4–H18", "O10–H18"], "free_energy_at_25_C_kJ_per_mol": {"ωB97M-V": -70.9, "PBE0-D3(BJ)": -50.5, "r²SCAN-D4": -90.7, "LC-ωPBE-D3(BJ)": -58.4, "ωB97M-V in C-PCM": -99.7}, "energy_without_thermal_terms_by_ωB97M-V_kJ_per_mol": -126.6, "note": "By ωB97M-V, with the thermal terms, it lies under a neighbouring minimum, and so is no barrier from that side.", "centre": "In6", "centre's_charge": 1.6, "centre's_neighbours": [{"atoms": "In6–O5", "group": "OH(In), which leaves", "length_ang": 2.162, "bond_order": 0.38, "charge": -0.9, "hydrogen_bonds_accepted": 0}, {"atoms": "In6–O7", "group": "OH", "length_ang": 2.114, "bond_order": 0.45, "charge": -0.92, "hydrogen_bonds_accepted": 1, "angle_from_the_leaving_atom": 91}, {"atoms": "In6–F8", "group": "F", "length_ang": 2.115, "bond_order": 0.37, "charge": -0.69, "hydrogen_bonds_accepted": 1, "angle_from_the_leaving_atom": 92}, {"atoms": "In6–F9", "group": "F", "length_ang": 2.071, "bond_order": 0.43, "charge": -0.73, "hydrogen_bonds_accepted": 0, "angle_from_the_leaving_atom": 96}, {"atoms": "In6–O10", "group": "OH(O)", "length_ang": 2.288, "bond_order": 0.28, "charge": -0.47, "hydrogen_bonds_accepted": 0, "angle_from_the_leaving_atom": 94}, {"atoms": "In6–O12", "group": "OH₂", "length_ang": 2.327, "bond_order": 0.24, "charge": -0.71, "hydrogen_bonds_accepted": 0, "angle_from_the_leaving_atom": 176}], "other_changing_bonds": [{"atoms": "O4–H18", "length_ang": 1.252, "bond_order": 0.38}, {"atoms": "O10–H18", "length_ang": 1.168, "bond_order": 0.46}]}, {"point": "intermediate 2", "what": "an intermediate with the bond whole, and a new group other than water on the metal", "molecules": "In₂H₁₂O₉F₂ + H₂O", "free_energy_at_25_C_kJ_per_mol": {"ωB97M-V": -66.1, "PBE0-D3(BJ)": -50.7, "r²SCAN-D4": -82.2, "LC-ωPBE-D3(BJ)": -53.7, "ωB97M-V in C-PCM": -91.8}, "energy_without_thermal_terms_by_ωB97M-V_kJ_per_mol": -142.0, "centre": "In6", "centre's_charge": 1.6, "centre's_neighbours": [{"atoms": "In6–O5", "group": "OH(In), which leaves", "length_ang": 2.165, "bond_order": 0.37, "charge": -0.9, "hydrogen_bonds_accepted": 0}, {"atoms": "In6–O7", "group": "OH₂", "length_ang": 2.288, "bond_order": 0.26, "charge": -0.72, "hydrogen_bonds_accepted": 0, "angle_from_the_leaving_atom": 173}, {"atoms": "In6–F8", "group": "F", "length_ang": 2.105, "bond_order": 0.37, "charge": -0.67, "hydrogen_bonds_accepted": 1, "angle_from_the_leaving_atom": 90}, {"atoms": "In6–F9", "group": "F", "length_ang": 2.073, "bond_order": 0.44, "charge": -0.72, "hydrogen_bonds_accepted": 0, "angle_from_the_leaving_atom": 95}, {"atoms": "In6–O10", "group": "O(O)", "length_ang": 2.166, "bond_order": 0.4, "charge": -0.57, "hydrogen_bonds_accepted": 1, "angle_from_the_leaving_atom": 89}, {"atoms": "In6–O12", "group": "OH₂", "length_ang": 2.259, "bond_order": 0.28, "charge": -0.76, "hydrogen_bonds_accepted": 0, "angle_from_the_leaving_atom": 95}]}, {"point": "saddle 3", "what": "Between the two ends of its descents, In6–O5 breaks.", "unstable_mode_per_cm": "74i", "that_mode_mostly_changes": ["O5–In6"], "free_energy_at_25_C_kJ_per_mol": {"ωB97M-V": -24.2, "PBE0-D3(BJ)": -10.4, "r²SCAN-D4": -43.8, "LC-ωPBE-D3(BJ)": -14.4, "ωB97M-V in C-PCM": -54.0}, "energy_without_thermal_terms_by_ωB97M-V_kJ_per_mol": -88.2, "centre": "In6", "centre's_charge": 1.63, "centre's_neighbours": [{"atoms": "In6–O5", "group": "OH(In), which leaves", "length_ang": 3.106, "bond_order": 0.06, "charge": -0.9, "hydrogen_bonds_accepted": 1}, {"atoms": "In6–O7", "group": "OH", "length_ang": 2.114, "bond_order": 0.44, "charge": -0.9, "hydrogen_bonds_accepted": 2, "angle_from_the_leaving_atom": 88}, {"atoms": "In6–F8", "group": "F", "length_ang": 2.06, "bond_order": 0.44, "charge": -0.72, "hydrogen_bonds_accepted": 0, "angle_from_the_leaving_atom": 78}, {"atoms": "In6–F9", "group": "F", "length_ang": 2.051, "bond_order": 0.46, "charge": -0.71, "hydrogen_bonds_accepted": 0, "angle_from_the_leaving_atom": 157}, {"atoms": "In6–O10", "group": "O(O)", "length_ang": 2.176, "bond_order": 0.39, "charge": -0.56, "hydrogen_bonds_accepted": 1, "angle_from_the_leaving_atom": 87}, {"atoms": "In6–O12", "group": "OH₂", "length_ang": 2.221, "bond_order": 0.31, "charge": -0.76, "hydrogen_bonds_accepted": 0, "angle_from_the_leaving_atom": 53}], "other_imaginary_modes_counted_as_real_per_cm": ["111i"]}, {"point": "the products' complex", "molecules": "InH₇O₅F₂ + InH₇O₅", "free_energy_at_25_C_kJ_per_mol": {"ωB97M-V": -42.8, "PBE0-D3(BJ)": -31.3, "r²SCAN-D4": -62.6, "LC-ωPBE-D3(BJ)": -33.6, "ωB97M-V in C-PCM": -70.4}, "energy_without_thermal_terms_by_ωB97M-V_kJ_per_mol": -120.4, "centre": "In6", "centre's_charge": 1.62, "centre's_neighbours": [{"atoms": "In6–O5", "group": "OH(In), which leaves", "length_ang": 3.888, "bond_order": 0, "charge": -0.88, "hydrogen_bonds_accepted": 2}, {"atoms": "In6–O7", "group": "OH₂", "length_ang": 2.255, "bond_order": 0.29, "charge": -0.75, "hydrogen_bonds_accepted": 0}, {"atoms": "In6–F8", "group": "F", "length_ang": 2.072, "bond_order": 0.43, "charge": -0.73, "hydrogen_bonds_accepted": 0}, {"atoms": "In6–F9", "group": "F", "length_ang": 2.062, "bond_order": 0.44, "charge": -0.73, "hydrogen_bonds_accepted": 0}, {"atoms": "In6–O10", "group": "O(O)", "length_ang": 2.171, "bond_order": 0.4, "charge": -0.56, "hydrogen_bonds_accepted": 1}, {"atoms": "In6–O12", "group": "OH₂", "length_ang": 2.219, "bond_order": 0.32, "charge": -0.76, "hydrogen_bonds_accepted": 0}, {"atoms": "In6–O13", "group": "OH₂", "length_ang": 2.298, "bond_order": 0.26, "charge": -0.73, "hydrogen_bonds_accepted": 0}]}], "barrier": {"at_25_C_kJ_per_mol": {"ωB97M-V": 46.1, "PBE0-D3(BJ)": 45.7, "r²SCAN-D4": 42.4, "LC-ωPBE-D3(BJ)": 44.9, "ωB97M-V in C-PCM": 38.5}, "range_over_the_methods_kJ_per_mol": 7.6, "that_range_as_percent_of_ωB97M-V's_barrier": 16, "by_ωB97M-V_it_runs": "from the reactants' complex to saddle 3", "its_parts_by_ωB97M-V_kJ_per_mol": {"energy_in_a_vacuum": 134.5, "the_continuum": -72.2, "zero_point_energy": -11.2, "thermal_enthalpy": 3.1, "minus_T_times_entropy": -8.1}, "the_same_rise_by_the_structures'_B3LYP-D4_kJ_per_mol": 43.7}, "rates": [{"celsius": 25, "barrier_by_ωB97M-V_kJ_per_mol": 46.1, "log10_of_the_rate_per_second_with_1_mol_per_L_of_etchant": {"ωB97M-V": 4.7, "PBE0-D3(BJ)": 4.8, "r²SCAN-D4": 5.4, "LC-ωPBE-D3(BJ)": 4.9, "ωB97M-V in C-PCM": 6.1}}, {"celsius": 80, "barrier_by_ωB97M-V_kJ_per_mol": 45.2, "log10_of_the_rate_per_second_with_1_mol_per_L_of_etchant": {"ωB97M-V": 6.2, "PBE0-D3(BJ)": 6.2, "r²SCAN-D4": 6.7, "LC-ωPBE-D3(BJ)": 6.4, "ωB97M-V in C-PCM": 7.3}}], "net_reaction": {"about": "That bond's reaction with the neutral reagent, between separate molecules in the continuum with no explicit water, each at 1 mol/L but for water, which is pure. The form of [OH][In]([OH])(<-[OH2])[O][In](<-[OH2])([F])[F] that is used has OH(In) and OH(In)(In) in place of the named form's O(In)(In) and OH₂(In), since none was found that is clearly lower by ωB97M-V. Against eight measured equilibria, ωB97M-V's net reactions are 28 kJ/mol (109%) too favourable for the four in which HF replaces a borate's OH, and 6 (47%) off on average for the rest.", "smiles": "OO + [OH][In]([OH])(<-[OH2])[O][In](<-[OH2])([F])[F] >> O[O][In](<-[OH2])([F])[F] + [OH][In]([OH])([OH])<-[OH2]", "free_energy_at_25_C_kJ_per_mol": {"ωB97M-V": 53.5, "PBE0-D3(BJ)": 57.9, "r²SCAN-D4": 53.0, "LC-ωPBE-D3(BJ)": 58.6, "CCSD(T)": 53.4, "ωB97M-V in C-PCM": 61.3}, "energy_without_thermal_terms_by_ωB97M-V_kJ_per_mol": 71.7}, "other_saddles_or_held_points": {"about": "These are the structures' own B3LYP-D4 energies, with no thermal terms, above the reactants' complex. None is on the paths above.", "list": [{"between": ["intermediate 1", "an intermediate with the bond whole, and a new group other than water on the metal"], "is_a_saddle": true, "energy_kJ_per_mol": 58.1, "changing_bonds_ang": ["O–H 1.24", "O–H 1.46", "O–H 1.06", "O–H 1.19"]}, {"between": ["intermediate 1", "an intermediate with the bond whole, and a new group other than water on the metal"], "is_a_saddle": true, "energy_kJ_per_mol": 61.5, "changing_bonds_ang": ["O–H 1.26", "O–H 1.49", "O–H 1.05", "O–H 1.17"]}, {"between": ["the products' complex", "an intermediate with the bond whole, and a new group other than water on the metal"], "is_a_saddle": true, "energy_kJ_per_mol": 63.2, "changing_bonds_ang": ["O–In 3.15"]}, {"between": ["the products' complex", "an intermediate with the bond whole, and a new group other than water on the metal"], "is_a_saddle": true, "energy_kJ_per_mol": 63.8, "changing_bonds_ang": ["O–In 3.31"]}]}, "starts_in_the_search": 11377, "doubts": ["Some of these results are doubtful; see the notes after them."], "series": ["MF₂(H₂O)–OM(OH)₂(H₂O), in which what changes is the element M", "InF₂(H₂O)–OIn(OH)₂(H₂O) with each etchant"], "structures_ang": {"the separate cluster": ["O 1.455 0.121 -2.540", "In 1.327 -0.448 -0.591", "O -0.457 -1.695 -0.460", "O 2.696 -1.339 0.618", "O 0.525 1.261 0.388", "In -1.472 1.503 1.004", "O -2.340 -0.294 0.511", "F -2.217 3.145 0.092", "F -1.458 1.892 2.985", "H 1.943 -0.552 -3.041", "H -0.334 -2.479 0.102", "H 1.163 1.693 0.980", "H 3.524 -1.465 0.128", "H -1.268 -1.174 -0.079", "H -3.086 -0.170 -0.097"], "the reactants' complex": ["O -0.463 -1.901 0.981", "In 1.025 -0.515 1.477", "O 2.505 -1.589 0.082", "O -0.429 0.803 2.570", "O 0.863 0.874 -0.111", "In -1.081 1.319 -1.007", "O -1.490 2.310 0.818", "F -2.718 1.966 -2.093", "F -0.445 0.079 -2.598", "O 0.864 -2.051 -1.984", "O -0.133 -2.940 -1.442", "O 0.056 3.073 -1.985", "O -2.242 -0.470 -0.245", "O 2.292 -0.520 3.081", "H 0.346 -1.223 -2.227", "H 2.815 -2.440 0.432", "H -0.520 3.792 -2.296", "H -0.896 1.453 1.905", "H -2.445 2.412 0.943", "H -0.008 1.352 3.250", "H 1.515 0.686 -0.803", "H -0.237 -2.615 -0.496", "H 0.696 3.494 -1.386", "H 1.984 -1.802 -0.744", "H -1.622 -1.080 0.277", "H -0.743 -2.459 1.722", "H 3.104 -0.998 2.851", "H -2.594 -1.010 -0.971"], "saddle 1": ["O -0.288 -1.715 -1.675", "In -0.108 0.535 -1.359", "O 1.038 0.806 -3.058", "O -1.533 0.346 0.181", "O 1.461 0.391 0.119", "In 1.388 -0.082 2.218", "O 1.936 -2.064 1.770", "F 2.999 1.096 2.717", "F 0.813 -0.455 4.174", "O -0.337 -2.739 0.797", "O -1.073 -1.799 1.614", "O -0.313 1.354 2.191", "O -1.934 0.778 -2.788", "O -0.222 2.828 -1.033", "H -0.295 -2.174 -0.786", "H 1.967 0.902 -2.800", "H -2.434 0.577 -0.090", "H -0.172 3.338 -1.859", "H 0.616 -2.585 1.147", "H 2.097 -2.558 2.588", "H 0.461 -2.089 -2.167", "H -1.307 -1.047 0.983", "H -0.928 1.057 1.432", "H 2.268 0.023 -0.271", "H -1.670 0.826 -3.723", "H -2.557 0.033 -2.737", "H -0.832 1.298 3.011", "H -1.039 3.120 -0.595"], "intermediate 1": ["O 1.497 -0.036 -1.684", "In 0.853 -1.787 -0.750", "O -0.715 -2.035 -2.380", "O 2.266 -1.289 0.942", "O -0.711 -1.240 0.581", "In -0.865 0.775 1.363", "O 1.118 0.683 2.122", "F -2.464 1.176 0.083", "F -2.026 0.294 2.997", "O 0.406 1.787 -0.349", "O 1.538 2.452 0.255", "O -2.270 0.102 -2.318", "O 1.470 -3.716 -1.030", "O -0.963 2.961 2.089", "H 0.853 1.051 -0.954", "H -1.336 -1.243 -2.365", "H -1.272 -2.823 -2.278", "H 2.399 -2.036 1.546", "H 1.858 -0.534 1.501", "H 1.180 0.813 3.080", "H -1.566 -1.535 0.231", "H 1.644 1.899 1.085", "H -1.891 0.790 -2.887", "H -2.334 0.515 -1.418", "H 2.184 -3.917 -0.407", "H 1.212 -0.017 -2.610", "H -0.266 3.501 1.676", "H -1.798 3.411 1.879"], "saddle 2": ["O 1.974 0.049 -0.822", "In 0.346 -1.453 -0.783", "O -0.914 -3.057 -1.186", "O 0.318 -1.313 1.369", "O -0.963 0.218 -1.160", "In -1.059 1.964 0.111", "O 1.029 2.253 -0.056", "F -3.041 1.524 0.701", "F -1.672 3.272 -1.373", "O -0.648 0.802 2.039", "O -1.871 0.442 2.734", "O -1.262 3.774 1.560", "O 2.171 -2.897 -0.609", "O 0.832 -1.544 -3.040", "H 1.635 0.977 -0.471", "H -1.401 -3.287 -0.381", "H -0.639 4.491 1.352", "H -0.193 -0.231 1.737", "H 1.401 2.540 0.792", "H 0.644 -2.412 -3.435", "H -0.194 -2.036 1.763", "H -2.552 0.750 2.079", "H -1.068 3.526 2.480", "H 2.579 -2.878 0.273", "H 1.899 -3.820 -0.744", "H 2.734 -0.200 -0.273", "H -1.848 -0.092 -1.405", "H 1.762 -1.358 -3.251"], "intermediate 2": ["O 3.066 -0.790 0.038", "In 1.841 0.610 -1.285", "O 3.425 1.615 -2.096", "O 0.851 -1.056 -2.046", "O 0.940 1.139 0.561", "In -0.250 -0.281 1.682", "O -1.674 -1.777 2.667", "F 1.451 -1.498 1.920", "F 0.054 0.623 3.523", "O -2.027 0.846 1.167", "O -3.229 0.080 1.467", "O -0.714 -1.608 -0.086", "O 0.368 2.072 -2.207", "O -2.039 1.308 -1.444", "H 3.395 -1.569 -0.437", "H 4.250 1.187 -1.819", "H -0.602 -2.548 0.126", "H 0.332 -0.808 -2.827", "H -2.525 -1.335 2.436", "H -1.624 -1.775 3.637", "H 0.486 1.994 0.497", "H -3.694 0.662 2.094", "H -0.115 -1.427 -0.898", "H 0.394 2.105 -3.177", "H -0.569 1.794 -1.953", "H 2.493 -1.135 0.786", "H -2.044 1.111 -0.459", "H -2.241 0.460 -1.869"], "saddle 3": ["O 1.754 0.112 -0.785", "In 0.197 -1.450 -0.470", "O 1.530 -3.017 -0.280", "O -0.052 -1.165 1.735", "O -1.218 0.006 -0.918", "In -0.778 2.545 0.816", "O -0.349 1.266 2.444", "F -2.823 2.316 0.893", "F -0.757 4.545 1.273", "O 1.348 2.302 0.421", "O 2.068 2.116 1.677", "O -0.966 2.449 -1.395", "O 0.273 -1.921 -2.746", "O -1.578 -2.954 -0.366", "H 1.593 1.012 -0.294", "H 1.801 -3.094 0.647", "H -1.073 1.423 -1.414", "H 0.692 -1.517 2.248", "H -0.922 1.414 3.211", "H -2.202 -2.873 -1.108", "H -0.187 -0.192 2.046", "H 1.367 1.716 2.250", "H -0.137 2.659 -1.857", "H 0.032 -1.155 -3.294", "H 1.150 -2.198 -3.060", "H 2.643 -0.188 -0.538", "H -2.128 -0.279 -0.754", "H -1.279 -3.879 -0.382"], "the products' complex": ["O 1.368 0.143 -3.875", "In 0.872 -0.268 -1.928", "O 0.897 1.854 -1.187", "O 2.220 -0.683 -0.398", "O -1.101 -0.513 -1.262", "In -0.440 0.580 2.410", "O -0.880 -1.270 1.198", "F -0.005 2.228 3.589", "F -0.443 -0.684 4.040", "O -0.797 1.876 0.706", "O -2.060 1.578 0.050", "O 1.696 0.253 1.907", "O -2.725 0.801 2.511", "O 0.833 -2.503 -2.601", "H 1.567 1.088 -3.963", "H 0.600 2.489 -1.859", "H 2.394 -1.634 -0.336", "H 1.897 -0.127 0.963", "H -0.165 -1.923 1.263", "H -0.983 -1.058 0.209", "H 0.224 1.919 -0.408", "H -1.815 0.796 -0.529", "H 2.240 1.051 2.006", "H -1.633 -1.072 -1.847", "H -3.201 -0.032 2.660", "H -2.879 1.042 1.562", "H 0.656 -3.124 -1.875", "H 1.664 -2.807 -3.003"]}, "notes_on_the_results": {"doubts": ["For saddle 3: a further imaginary mode of 111i cm⁻¹ remained, though it was pushed along that mode and relaxed again."]}, "run_times": ["search by a learned potential (OrbMol-v2) plus a model of solvation (28 atoms): 654 s on 32 vCPUs (AMD EPYC).", "convergence of saddles, with the descents to their ends, by B3LYP-D4 in C-PCM water, in PySCF, 13 runs (28 atoms): 521 to 2,465 s each on 16 vCPUs (AMD EPYC, Intel Xeon).", "relaxation of the lowest candidates by B3LYP-D4 in C-PCM water, in PySCF, 8 runs (28 atoms): 272 to 895 s each on 16 vCPUs (AMD EPYC, Intel Xeon).", "search by a learned potential (OrbMol-v2) plus a model of solvation, 7 runs (13 to 28 atoms): 68 to 2,542 s each on 16 vCPUs (AMD EPYC, Intel Xeon).", "vibrations by B3LYP-D4 in C-PCM water, in PySCF, 7 runs (28 atoms): 775 to 1,294 s each on 32 vCPUs (AMD EPYC, Intel Xeon).", "def2-TZVPD single points in PySCF, in four functionals in SMD water, and in ωB97M-V also in C-PCM and a vacuum, 17 runs (28 atoms): 831 to 1,373 s each on 8 vCPUs (AMD EPYC, Intel Xeon).", "relaxation of the lowest candidates by B3LYP-D4 in C-PCM water, in PySCF, 3 runs (15 atoms): 121 to 357 s each on 8 vCPUs (AMD EPYC, Intel Xeon).", "vibrations by B3LYP-D4 in C-PCM water, in PySCF, 2 runs (15 atoms): 241 to 536 s each on 16 vCPUs (AMD EPYC).", "def2-TZVPD single points in PySCF, in four functionals in SMD water, and in ωB97M-V also in C-PCM and a vacuum, 6 runs (4 to 15 atoms): 22 to 507 s each on 4 vCPUs (AMD EPYC, Intel Xeon).", "relaxation of the lowest candidates by B3LYP-D4 in C-PCM water, in PySCF, 4 runs (4 to 13 atoms): 19 to 154 s each on 4 vCPUs (AMD EPYC, Intel Xeon).", "vibrations by B3LYP-D4 in C-PCM water, in PySCF, 4 runs (4 to 13 atoms): 13 to 196 s each on 4 vCPUs (AMD EPYC, Intel Xeon).", "search by a learned potential (OrbMol-v2) plus a model of solvation, 3 runs (4 to 10 atoms): 60 to 211 s each on 4 vCPUs (AMD EPYC)."]}